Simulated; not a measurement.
{"formula": "Ag2TaSbO6", "space_group": "Fm-3m", "property": "Bader charges", "method": {"name": "r²SCAN, with Bader's analysis of the density", "program": "our DFT code", "known_error": "In our tests on over 100 crystals, our DFT code's and VASP's mean charges of an element differed by 0.01 e in the median, and by about 0.3 e at most, in perchlorates, where our DFT code's match a calculation with all the electrons."}, "notes": ["A Bader charge is not an oxidation state: in a salt it's usually smaller, and in an alloy it also counts how the atoms share the space.", "Our own script averages the atoms' charges, and gives any maximum of the density on a bond between two like atoms of a non-metal or metalloid to those atoms.", "The values leave out spin–orbit coupling.", "The remaining notes are on the crystal's structure and ground state.", "r²SCAN puts Cu's and Ag's filled d levels too high, so such a compound's gap is typically 0.8 to 1.5 eV too narrow, and can close."], "structure": {"cell": {"a": 7.876}, "sites": [["Ag", "8c", 0.25, 0.25, 0.25], ["Ta", "4a", 0, 0, 0], ["Sb", "4b", 0.5, 0.5, 0.5], ["O", "24e", 0.2506, 0, 0]], "relaxed_in": "r²SCAN", "starting_structure": "a calculated one from the Alexandria database"}, "values": {"mean_charges_e": {"Ag": 0.72, "Ta": 3.08, "Sb": 3.2, "O": -1.29}, "mean_basin_volumes_Å3": {"Ag": 17.0, "Ta": 8.7, "Sb": 8.3, "O": 11.9}}, "ground_state": {"method": "r²SCAN", "program": "our DFT code", "energy_above_hull_meV_per_atom": 52, "magnetic_order": "none"}, "run_times": {"this_property": ["Our DFT code, r²SCAN single point with Bader charges (10 atoms, 7×7×7 k-mesh): 10 s on 4 vCPUs (AMD EPYC)."]}}